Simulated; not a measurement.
{"formula": "C7H14ClN10NdO6", "space_group": "P-1", "property": "point defect", "of": {"defect": "O vacancy", "site": ["O", "2i", 0.1629, 0.0695, 0.69]}, "method": {"name": "r²SCAN+rVV10 supercell at one k-point, searched from several starting structures in PBEsol, corrected for its size, and set against HSE06's band edges", "program": "VASP 6.6.1, with our DFT code for the band edges and the permittivity, and pydefect 0.10.1 for the correction", "known_error": "Seven anion vacancies' levels were 0.6 eV from measured ones on average; formation energies were 0.5 eV off for Schottky and Frenkel pairs, nearly all in halides, and a like calculation of neutral oxygen vacancies was 0.8 eV off."}, "notes": ["Only the nearest neighbours are listed, so longer bonds may be left out.", "The remaining notes are on the crystal's structure and ground state.", "Nd is calculated as trivalent, with its 4f electrons held in the core, so their moment and levels are left out. Its PAW file is pslibrary's, regenerated with an added f projector that was set by agreement with VASP.", "The gap in r²SCAN+rVV10 is usually too narrow, but the 4f levels that are left out, above all Pr's and Tb's, can really lie inside a wide gap, and make the real one narrower still."], "caution": "Some of these results are doubtful; see the notes after them.", "structure": {"cell": {"a": 8.862, "b": 10.005, "c": 9.76, "alpha": 65.53, "beta": 71.71, "gamma": 85.7}, "sites": [["Nd", "2i", 0.1107, 0.0616, 0.1723], ["C", "2i", 0.0838, 0.7952, 0.5473], ["C", "2i", 0.1251, 0.7755, 0.0349], ["C", "2i", 0.1676, 0.6658, 0.6383], ["C", "2i", 0.2425, 0.6685, 0.0993], ["C", "2i", 0.2985, 0.0325, 0.588], ["C", "2i", 0.3255, 0.5613, 0.4443], ["C", "2i", 0.373, 0.5511, 0.9092], ["O", "2i", -0.0128, 0.8549, 0.626], ["O", "2i", 0.0762, 0.7643, 0.9325], ["O", "2i", 0.0851, 0.8703, 0.0907], ["O", "2i", 0.1222, 0.8346, 0.4005], ["O", "2i", 0.1629, 0.0695, 0.69], ["O", "2i", 0.2748, 0.1346, 0.8924], ["N", "2i", 0.1149, 0.4321, 0.6356], ["N", "2i", 0.19, 0.4206, 0.1313], ["N", "2i", 0.1807, 0.3612, 0.551], ["N", "2i", 0.2052, 0.559, 0.5712], ["N", "2i", 0.2401, 0.3437, 0.0503], ["N", "2i", 0.2726, 0.5523, 0.0453], ["N", "2i", 0.3107, 0.4358, 0.4312], ["N", "2i", 0.3542, 0.4189, 0.9115], ["N", "2i", 0.4419, 0.6683, 0.3542], ["N", "2i", 0.4697, 0.6647, 0.7911], ["H", "2i", 0.0942, 0.6103, 0.7609], ["H", "2i", 0.1506, 0.1773, 0.6327], ["H", "2i", 0.1925, 0.6179, 0.2276], ["H", "2i", 0.2238, 0.1088, 0.8299], ["H", "2i", 0.279, 0.7089, 0.6357], ["H", "2i", 0.2736, 0.0405, 0.4823], ["H", "2i", 0.3547, 0.7294, 0.0674], ["H", "2i", 0.3249, 0.9206, 0.6548], ["H", "2i", 0.3723, 0.0816, 0.8862], ["H", "2i", 0.4013, 0.1066, 0.5539], ["H", "2i", 0.4117, 0.7731, 0.3341], ["H", "2i", 0.4435, 0.3618, 0.2907], ["H", "2i", 0.4978, 0.7485, 0.8139], ["H", "2i", 0.4773, 0.3448, 0.7399], ["Cl", "2i", 0.4305, 0.043, 0.177]], "relaxed_in": "r²SCAN+rVV10", "starting_structure": "a measured one from the Crystallography Open Database"}, "values": {"stable_charges": null, "transition_levels": null, "formation_energy_with_fermi_level_at_valence_band_top_eV": null, "formation_energy_with_fermi_level_in_mid_gap_eV": null}, "ground_state": {"method": "r²SCAN+rVV10", "program": "our DFT code", "energy_above_hull_meV_per_atom": 209, "magnetic_order_without_4f_moments": "none"}, "notes_on_the_results": {"notes": ["Charges from +2 to −2 were calculated, in a supercell of 78 atoms whose images lie 8.9 Å apart. There, at one mean-value k-point, away from Γ, VASP relaxed ten defect structures with PBEsol, and then, with r²SCAN+rVV10, the best at each charge that the defect held. A relaxation stops, often at its first step in the second functional, once it is predicted to gain under 4 meV more in the first or 8 meV in the second, and that gain is counted. One that runs out of steps may have up to 50 meV left. The size correction (after Kumagai and Oba) uses a static permittivity of 4.1 to 5.4 by axis. Of three sites it is on the one that is lowest at a charge of 0, by 2.44 and 2.51 eV in PBEsol. Its other charges were started only there, and on another site its levels may differ. Of the six sites that O has, only three were calculated.", "The band edges are HSE06's, by our DFT code, 5.3 eV apart. Aligned by the mean electrostatic potential, HSE06's valence-band top lies 0.54 eV below r²SCAN+rVV10's, and its conduction-band bottom 0.55 eV above r²SCAN+rVV10's, whose gap is 4.24 eV with the supercell's settings. The 4f electrons of Nd are held in the core, so any band edge, level or trapping that they would bring is left out. Unless it is said below, a deep level stays put while those edges move, so its depth changes by that edge's shift.", "The defect's levels aren't settled, since at a charge of +1 the whole cell rearranged.", "The study goes on without counting those runs of the defect, so none of the numbers below is settled. That leaves no calculated state at a charge of +1, though one there may be stable. It may lie far lower, so any formation energy below may be far too high, and any charge beyond those that were calculated is a guess. As the Fermi level rises through the gap, the defect's charge goes from +2 to 0. (+2/0) isn't settled: at a charge of +1, a state that holds its electron may be missing. Whatever that state's energy, the charges +2 and 0 cross 0.56 eV above the valence-band top and 4.77 eV below the conduction-band bottom. The charge of 0 may not be stable at all, since the state at a charge of +1 may lie lower.", "At a charge of 0, one H atom nearby moves 1.0 Å, and then has 1 C at 1.09 Å, while one other H atom moves 0.6 Å. At a charge of +2, one C atom nearby moves 1.3 Å away from the site, and then has 3 H at 1.09 Å.", "Formation energy, not settled: 0.17 eV with the Fermi level in mid-gap (−0.96 eV at the valence-band top and 0.17 eV at the conduction-band bottom), with a chemical potential, counted from the element at 0 K, of −2.29 eV for O, in equilibrium with elemental C, solid C₃H₆N₆ and solid NH₄CH₂O₂N from the Materials Project. By these energies the crystal can't form from Cl₂, H₂, N₂ and O₂ at 1000 K and 1 bar (−1.20 eV for Cl, −0.71 eV for H, −1.03 eV for N and −1.10 eV for O), so, of the growths that its competing phases allow, the one that needs the least of those gases is taken, whether or not it is the best. Where the energy is below zero, the defect would form until it had moved the Fermi level. The competing phases have Nd only as trivalent, so a real phase with another valence could raise the defect's least cost. These energies put the crystal 204 meV per atom above its competing phases of other formulas, so it is taken as level with them, which narrows the chemical potentials' range or fixes them.", "These further numbers aren't settled. A state at a charge of +1 isn't counted, since the whole cell rearranged. If it is counted, then by r²SCAN+rVV10's own states, at +2, +1 and 0, the metastable (+2/+1) lies 2.25 eV above the valence-band top, and the uncounted state at a charge of +1 misses being stable by 1.68 eV."]}, "run_times": {"this_property": ["Our DFT code, r²SCAN single point, 2 runs (78 atoms): 15 s (18 k-points) and 33 s (60 k-points) on 16 vCPUs (AMD EPYC).", "Our DFT code, r²SCAN single point with band energies, 3 runs (78 atoms): from 20 s (36 k-points, bands at 4 k-points) to 37 s (18 k-points, bands at 53 k-points) on 16 vCPUs (AMD EPYC), summing to 87 s.", "Our DFT code, HSE06 single point with band energies (78 atoms, 8 k-points, bands at 3 k-points): 4.0 min on 32 vCPUs (AMD EPYC).", "Our DFT code, r²SCAN DFPT Γ-point phonons, permittivity and Born charges with their ground state (78 atoms, 18 k-points): 2.8 h on 16 vCPUs (AMD EPYC).", "pydefect, finite-size charge corrections, 12 runs: 2 to 8 s each on 4 vCPUs (Intel Xeon), summing to 50 s.", "Its runs, timed or not, include those on the perfect crystal, and any on an element, but not those behind its hull of competing phases."]}}